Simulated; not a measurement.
{"formula": "BaAgPuTe3", "space_group": "Cmcm", "property": "refractive index and optical absorption", "method": {"name": "r²SCAN+rVV10 by independent particles, moved to HSE06's gap, without excitons, local fields, phonons or spin–orbit coupling", "program": "dft", "known_error": "We have no test on magnets, and in our tests on 54 other crystals with direct gaps over 1.2 eV, it missed the refractive index measured below the gap by 3% on average."}, "notes": ["Spin–orbit coupling, which is left out, splits a partly filled f shell, and may change the gap and this spectrum markedly.", "The onsets share the error of HSE06's gap. We have no test on such magnets, and in our tests on four magnetic dioxides of actinides HSE06 missed the measured gap by 0.3 eV on average.", "Coordinates of k are in the reciprocal axes of the conventional cell.", "The remaining notes are on the crystal's structure and ground state.", "A partly filled 5f shell has several states in r²SCAN, and a calculation can end in one that is up to 0.1 eV per atom above the lowest, with another gap and another ranking of the magnetic orders.", "r²SCAN+rVV10 can choose the wrong magnetic order, or give one to a crystal that really has none."], "caution": "Some of these results are doubtful; see the notes after them.", "structure": {"cell": {"a": 4.545, "b": 15.076, "c": 11.506}, "sites": [["Ag", "4c", 0, 0.4696, 0.25], ["Ba", "4c", 0, 0.7544, 0.25], ["Pu", "4a", 0, 0, 0], ["Te", "4c", 0, 0.0813, 0.25], ["Te", "8f", 0, 0.3597, 0.0544]], "relaxed_in": "r²SCAN+rVV10", "starting_structure": "a calculated one from the Alexandria database"}, "values": {"refractive_index_at_long_wavelengths": 2.78, "electronic_permittivity": 7.74, "refractive_index_at_589_nm": 2.88, "refractive_index_at_589_nm_by_polarisation": {"along a": 2.85, "along b": 2.89, "along c": 2.96}, "birefringence_at_long_wavelengths": 0.109, "birefringence_at_589_nm": 0.109, "abbe_number": null, "onset_of_direct_absorption_at_1_per_μm_eV": 1.61, "onset_above_band_gap_eV": 0.56, "onset_of_direct_absorption_at_10_per_μm_eV": 2.02, "direct_absorption_at_589_nm_per_μm": 12, "efficiency_of_an_ideal_solar_cell_0.5_μm_thick_by_direct_absorption_percent": 18.5}, "ground_state": {"method": "r²SCAN+rVV10", "program": "dft", "energy_above_hull_meV_per_atom": 0, "magnetic_order": "ferromagnetic", "kind_of_order_is_decided_in_this_method": false}, "notes_on_the_results": {"notes": ["Every transition is moved up by 0.90 eV, which makes the least direct gap 1.42 eV, as in HSE06. The band gap in HSE06 is 1.05 eV, and without phonons nothing is absorbed between the two.", "The transition across r²SCAN+rVV10's least direct gap, at a point near k = (0, 0.35, 0), is weak: its Kane energy 2|p|²/m is 0.02 eV, as a mean over polarisations (0.00 along a, 0.00 along b and 0.05 along c). The first transition at that point whose mean Kane energy is 1 eV or more lies 1.43 eV higher.", "Some polarisation reaches 1 per μm at 1.58 eV, and at 1.70 eV all of them do, a spread of 0.13 eV. By axis, it is first reached at 1.70 eV along a, 1.58 eV along b and 1.60 eV along c.", "Up to 8 eV, the mean ε₂, smoothed by 0.1 eV, has peaks of 2.7 at 2.1 eV and 12 at 5.1 eV.", "Light of 589 nm lies above the direct gap, so the index there is the real part of a complex one, which we haven't tested and which can change fast with the wavelength. The mean index doesn't rise from 656 nm to 486, where it is 3.06 and 3.01, so it has no Abbe number.", "Sunlight (AM1.5G) offers 45.9 mA/cm² above the band gap of 1.05 eV, of which a film 500 nm thick on a mirror, with no reflection at its front, absorbs 27.1 by direct transitions. With only the radiative loss of a perfect absorber with that gap, a film's efficiency would be 18.5%. With so indirect a gap a real film also absorbs with a phonon's help, as silicon does, and could be far more efficient. That is as uncertain as the absorption near the edge.", "The shift exceeds the gap that it corrects, so the strength of the absorption near the edge is uncertain. Where that absorption is strong, the index is uncertain too, even at long wavelengths. In a magnet one shift for all transitions is crude, and those within an ion's own shell, which colour many such crystals, are missing. With Pu, spin–orbit coupling could lower the edge by anything from almost nothing to about 1.2 eV, and no value from this spectrum is corrected for that. If p, d or f levels of Pu and Te form a band edge, spin–orbit coupling mixes them, which can brighten a weak or forbidden transition, though not one that parity forbids, and can shrink the spread between polarisations. r²SCAN+rVV10 misplaces the f levels of Pu, so the transitions from or to them are unreliable.", "The remaining notes are on the crystal's structure and ground state.", "The ground state's moments on plutonium are the spins alone, without the orbital moments that spin–orbit coupling brings. The real moments on plutonium, and their order, may be quite different, or they may vanish.", "The magnetic order is undecided, since the lowest states are too close to rank with confidence.", "The gap depends on the order: in r²SCAN+rVV10 and on the same k-points, another state, with opposed spins and no net moment, has a gap that is 0.12 eV wider.", "In r²SCAN+rVV10, a gap as narrow as this crystal's is often half the real one, or less."]}, "run_times": {"this_property": ["HSE06 single point with band energies, 2 runs (12 atoms, 24 k-points, bands at 5 k-points, spin-polarised): 6.8 to 12 min each on 16 vCPUs.", "PBEsol+U single point, 2 runs (12 atoms, 10 k-points, spin-polarised): 10 s to 6.0 min each on 4 vCPUs.", "PBEsol+U search for the lowest filling of the orbitals (12 atoms, 10 k-points, spin-polarised, light settings): 4.2 min on 4 vCPUs (Intel Xeon).", "r²SCAN+rVV10 single point with independent-particle optics, 2 runs (12 atoms, 120 k-points, spin-polarised): 80 s (1 k-point for the optics, 54 empty bands) and 14 min (103 empty bands, k·p interpolation between the k-points) on 16 vCPUs.", "Together these used 9.8 vCPU-hours."]}}